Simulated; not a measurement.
{"series": "XPS shifts: oxygen vacancies in amorphous In–Zn oxide (In:Zn = 2:1)", "what_changes": "the site", "about": "These values are gathered from the members' own records, and the series may have further members that aren't given here. A pair of members is compared in the methods that have both. The methods disagree on it if two put it in opposite orders, each by more than any stated margin, and it's otherwise too close to tell if one is within that margin. Signs are counted likewise. A percentage is null where the mean size is within the margin. Agreement between methods doesn't show that they're right.", "quantities": [{"quantity": "the change from the perfect film in the mean initial-state shift of the O within 4 Å of the defect at charge 0, in eV", "methods_and_checks": ["Plane-wave PAW DFT in VASP 6.6.1, with the potentials In_d, Ga_d_GW, Zn, O and H, at 450 eV, in a periodic amorphous cell of about 72 metal atoms, made self-consistent at the one k-point (¼, ¼, ¼). Each run begins with a rough one in PBEsol, which in a charged cell gives a BRMIX warning, as it starts from neutral atoms. Every run is a single point at a structure that r²SCAN relaxed in our DFT code, in a cell that a learned potential had quenched. A defect's structure is a minimum from a search about one site. It needn't be the lowest there, nor its charge the stable one. The cell has one defect for about 100 O, and a uniform background cancels any charge. Its O are matched to the perfect film's by the least movement, which also names any vacant site, and a distance from the defect is from the nearest of that site and its H. r²SCAN and LAK are meta-GGAs, and HSE06 is a screened hybrid. A shift is a core electron's binding energy, as XPS sees it, less its element's mean in the perfect cell. An initial-state shift has no hole, and is that of the depth of r²SCAN's 1s level, for the metals too. A shift with the hole comes from the cost in total energy of taking an electron from one atom's O 1s, In 3d, Ga 2p or Zn 2p shell and out of the cell, while the valence electrons relax, without spin, and the atoms and the other core electrons are held. That cost less the 1s level's depth is set against its mean over eight O, or two atoms of that metal, drawn at random from the perfect cell, and the difference is added to the initial-state shift. A defect's cell is aligned with the perfect one on the levels of the half of the atoms that lie furthest from the defect. The atoms described are any hydroxyl's O, the nearest metal to any H on metal and, where electrons are trapped, the nearby metal or pair of metals whose spheres gain most s electrons in r²SCAN. Beside an H, those must also match the metals that hold the electrons in our DFT code. If that leaves no O or no metal, the most changed one is added, which is that within 4 Å whose 1s level the defect moves most, up or down. In, Ga and Zn count as bonded to O within 2.65, 2.35 and 2.5 Å, and to H within 2.45, 2.2 and 2.25, and H to O within 1.3. An initial-state shift can have the wrong sign beside a defect: in our first 450 or so defects, r²SCAN's hole added 0.4 to 1.0 eV at a hydroxyl, and took 0.3 to 1.0 eV from a metal with trapped electrons, 0.2 ± 0.1 from a hydride's metal and 0.1 ± 0.2 from an O beside a vacancy. Beside a charged defect that was alone, with no free carriers, the shifts would be roughly 0.2 eV higher for each positive charge and lower for each negative one, which can be 100% of them, and that isn't added. The few drawn atoms leave the zero of the shifts with a hole unsure by about 0.04 eV, or 8% of a shift of 0.5 eV. In five defects' cells, a cutoff of 600 eV or four k-points moved r²SCAN's shifts by at most 0.01 eV, or 2% of their mean size. Between gases, such shifts were within about 5% of those of PySCF with all electrons, though each metal had only two or three gases. No larger cell was tried, and no second code has repeated a film. Against hydroxyls' measured O 1s shifts in eight crystalline hydroxides and oxyhydroxides, r²SCAN's were 14% (0.16 eV) off on average, mostly too small, which passes our bar of 25%. LAK's and HSE06's were 12% off. In amorphous InGaZnO₄, ZnGa₂O₄ and ZnAl₂O₄, seven separations of O 1s from a metal's line, less the same in that metal's own oxide, were 92% (0.23 eV) off in r²SCAN, which misses that bar, though the sources themselves scatter by 0.1 to 0.3 eV. The shifts of metal–metal bonds in GaSe and InSe had the right sign and were 33% too small, but are too few for a test. No shift at a vacancy or a hydride was checked."], "members": [{"member": "cell 1, site 102", "note": "Its form is shallow in r²SCAN, and may ionise in a larger cell.", "r²SCAN": 0.05}, {"member": "cell 1, site 108", "r²SCAN": 0.11}, {"member": "cell 1, site 95", "r²SCAN": -0.05}, {"member": "cell 2, site 128", "r²SCAN": 0.03}, {"member": "cell 2, site 166", "note": "Its form is shallow in r²SCAN, and may ionise in a larger cell.", "r²SCAN": 0.08}, {"member": "cell 3, site 109", "note": "Its form leaves a lasting rearrangement of the film."}, {"member": "cell 3, site 115", "r²SCAN": -0.1}, {"member": "cell 3, site 147", "note": "Its form is shallow in r²SCAN, and may ionise in a larger cell.", "r²SCAN": 0.03}, {"member": "cell 3, site 156", "note": "Its form is shallow in r²SCAN, and may ionise in a larger cell.", "r²SCAN": 0.0}, {"member": "cell 4, site 144", "note": "Its form leaves a lasting rearrangement of the film.", "r²SCAN": 0.2}, {"member": "cell 4, site 95", "r²SCAN": 0.23}, {"member": "cell 5, site 150", "note": "Its form relaxes to another structure in HSE06.", "r²SCAN": 0.01}, {"member": "cell 5, site 156"}, {"member": "cell 6, site 112"}, {"member": "cell 6, site 154", "note": "Its form is shallow in r²SCAN, and may ionise in a larger cell.", "r²SCAN": -0.11}, {"member": "cell 6, site 158", "r²SCAN": 0.06}, {"member": "cell 6, site 77", "note": "Its form leaves a lasting rearrangement of the film.", "r²SCAN": 0.06}, {"member": "cell 7, site 121", "note": "Its form leaves a lasting rearrangement of the film.", "r²SCAN": -0.06}, {"member": "cell 7, site 147", "note": "Its form is shallow in r²SCAN, and may ionise in a larger cell."}, {"member": "cell 8, site 105", "note": "Its form is shallow in r²SCAN, and may ionise in a larger cell. Its form leaves a lasting rearrangement of the film.", "r²SCAN": 0.38}, {"member": "cell 8, site 113", "note": "Its form is shallow in r²SCAN, and may ionise in a larger cell.", "r²SCAN": 0.05}, {"member": "cell 8, site 73", "note": "Its form leaves a lasting rearrangement of the film.", "r²SCAN": -0.02}, {"member": "cell 8, site 97", "note": "Its form is shallow in r²SCAN, and may ionise in a larger cell. Its form leaves a lasting rearrangement of the film. Its form relaxes to another structure in HSE06.", "r²SCAN": -0.28}]}, {"quantity": "the change from the perfect film in the number of the cell's O with an initial-state shift of over +0.8 eV at charge 0", "methods_and_checks": ["Plane-wave PAW DFT in VASP 6.6.1, with the potentials In_d, Ga_d_GW, Zn, O and H, at 450 eV, in a periodic amorphous cell of about 72 metal atoms, made self-consistent at the one k-point (¼, ¼, ¼). Each run begins with a rough one in PBEsol, which in a charged cell gives a BRMIX warning, as it starts from neutral atoms. Every run is a single point at a structure that r²SCAN relaxed in our DFT code, in a cell that a learned potential had quenched. A defect's structure is a minimum from a search about one site. It needn't be the lowest there, nor its charge the stable one. The cell has one defect for about 100 O, and a uniform background cancels any charge. Its O are matched to the perfect film's by the least movement, which also names any vacant site, and a distance from the defect is from the nearest of that site and its H. r²SCAN and LAK are meta-GGAs, and HSE06 is a screened hybrid. A shift is a core electron's binding energy, as XPS sees it, less its element's mean in the perfect cell. An initial-state shift has no hole, and is that of the depth of r²SCAN's 1s level, for the metals too. A shift with the hole comes from the cost in total energy of taking an electron from one atom's O 1s, In 3d, Ga 2p or Zn 2p shell and out of the cell, while the valence electrons relax, without spin, and the atoms and the other core electrons are held. That cost less the 1s level's depth is set against its mean over eight O, or two atoms of that metal, drawn at random from the perfect cell, and the difference is added to the initial-state shift. A defect's cell is aligned with the perfect one on the levels of the half of the atoms that lie furthest from the defect. The atoms described are any hydroxyl's O, the nearest metal to any H on metal and, where electrons are trapped, the nearby metal or pair of metals whose spheres gain most s electrons in r²SCAN. Beside an H, those must also match the metals that hold the electrons in our DFT code. If that leaves no O or no metal, the most changed one is added, which is that within 4 Å whose 1s level the defect moves most, up or down. In, Ga and Zn count as bonded to O within 2.65, 2.35 and 2.5 Å, and to H within 2.45, 2.2 and 2.25, and H to O within 1.3. An initial-state shift can have the wrong sign beside a defect: in our first 450 or so defects, r²SCAN's hole added 0.4 to 1.0 eV at a hydroxyl, and took 0.3 to 1.0 eV from a metal with trapped electrons, 0.2 ± 0.1 from a hydride's metal and 0.1 ± 0.2 from an O beside a vacancy. Beside a charged defect that was alone, with no free carriers, the shifts would be roughly 0.2 eV higher for each positive charge and lower for each negative one, which can be 100% of them, and that isn't added. The few drawn atoms leave the zero of the shifts with a hole unsure by about 0.04 eV, or 8% of a shift of 0.5 eV. In five defects' cells, a cutoff of 600 eV or four k-points moved r²SCAN's shifts by at most 0.01 eV, or 2% of their mean size. Between gases, such shifts were within about 5% of those of PySCF with all electrons, though each metal had only two or three gases. No larger cell was tried, and no second code has repeated a film. Against hydroxyls' measured O 1s shifts in eight crystalline hydroxides and oxyhydroxides, r²SCAN's were 14% (0.16 eV) off on average, mostly too small, which passes our bar of 25%. LAK's and HSE06's were 12% off. In amorphous InGaZnO₄, ZnGa₂O₄ and ZnAl₂O₄, seven separations of O 1s from a metal's line, less the same in that metal's own oxide, were 92% (0.23 eV) off in r²SCAN, which misses that bar, though the sources themselves scatter by 0.1 to 0.3 eV. The shifts of metal–metal bonds in GaSe and InSe had the right sign and were 33% too small, but are too few for a test. No shift at a vacancy or a hydride was checked."], "members": [{"member": "cell 1, site 102", "note": "Its form is shallow in r²SCAN, and may ionise in a larger cell.", "r²SCAN": 1.0}, {"member": "cell 1, site 108", "r²SCAN": 0.0}, {"member": "cell 1, site 95", "r²SCAN": 0.0}, {"member": "cell 2, site 128", "r²SCAN": 0.0}, {"member": "cell 2, site 166", "note": "Its form is shallow in r²SCAN, and may ionise in a larger cell.", "r²SCAN": 0.0}, {"member": "cell 3, site 109", "note": "Its form leaves a lasting rearrangement of the film.", "r²SCAN": 0.0}, {"member": "cell 3, site 115", "r²SCAN": 0.0}, {"member": "cell 3, site 147", "note": "Its form is shallow in r²SCAN, and may ionise in a larger cell.", "r²SCAN": 0.0}, {"member": "cell 3, site 156", "note": "Its form is shallow in r²SCAN, and may ionise in a larger cell.", "r²SCAN": 0.0}, {"member": "cell 4, site 144", "note": "Its form leaves a lasting rearrangement of the film.", "r²SCAN": 0.0}, {"member": "cell 4, site 95", "r²SCAN": 0.0}, {"member": "cell 5, site 150", "note": "Its form relaxes to another structure in HSE06.", "r²SCAN": 0.0}, {"member": "cell 5, site 156", "r²SCAN": 0.0}, {"member": "cell 6, site 112", "r²SCAN": 0.0}, {"member": "cell 6, site 154", "note": "Its form is shallow in r²SCAN, and may ionise in a larger cell.", "r²SCAN": 1.0}, {"member": "cell 6, site 158", "r²SCAN": 0.0}, {"member": "cell 6, site 77", "note": "Its form leaves a lasting rearrangement of the film.", "r²SCAN": 0.0}, {"member": "cell 7, site 121", "note": "Its form leaves a lasting rearrangement of the film.", "r²SCAN": 0.0}, {"member": "cell 7, site 147", "note": "Its form is shallow in r²SCAN, and may ionise in a larger cell.", "r²SCAN": -1.0}, {"member": "cell 8, site 105", "note": "Its form is shallow in r²SCAN, and may ionise in a larger cell. Its form leaves a lasting rearrangement of the film.", "r²SCAN": 1.0}, {"member": "cell 8, site 113", "note": "Its form is shallow in r²SCAN, and may ionise in a larger cell.", "r²SCAN": -1.0}, {"member": "cell 8, site 73", "note": "Its form leaves a lasting rearrangement of the film.", "r²SCAN": 1.0}, {"member": "cell 8, site 97", "note": "Its form is shallow in r²SCAN, and may ionise in a larger cell. Its form leaves a lasting rearrangement of the film. Its form relaxes to another structure in HSE06.", "r²SCAN": -1.0}]}, {"quantity": "the change from the perfect film in the mean initial-state shift of the O within 4 Å of the defect at charge +2, in eV", "methods_and_checks": ["Plane-wave PAW DFT in VASP 6.6.1, with the potentials In_d, Ga_d_GW, Zn, O and H, at 450 eV, in a periodic amorphous cell of about 72 metal atoms, made self-consistent at the one k-point (¼, ¼, ¼). Each run begins with a rough one in PBEsol, which in a charged cell gives a BRMIX warning, as it starts from neutral atoms. Every run is a single point at a structure that r²SCAN relaxed in our DFT code, in a cell that a learned potential had quenched. A defect's structure is a minimum from a search about one site. It needn't be the lowest there, nor its charge the stable one. The cell has one defect for about 100 O, and a uniform background cancels any charge. Its O are matched to the perfect film's by the least movement, which also names any vacant site, and a distance from the defect is from the nearest of that site and its H. r²SCAN and LAK are meta-GGAs, and HSE06 is a screened hybrid. A shift is a core electron's binding energy, as XPS sees it, less its element's mean in the perfect cell. An initial-state shift has no hole, and is that of the depth of r²SCAN's 1s level, for the metals too. A shift with the hole comes from the cost in total energy of taking an electron from one atom's O 1s, In 3d, Ga 2p or Zn 2p shell and out of the cell, while the valence electrons relax, without spin, and the atoms and the other core electrons are held. That cost less the 1s level's depth is set against its mean over eight O, or two atoms of that metal, drawn at random from the perfect cell, and the difference is added to the initial-state shift. A defect's cell is aligned with the perfect one on the levels of the half of the atoms that lie furthest from the defect. The atoms described are any hydroxyl's O, the nearest metal to any H on metal and, where electrons are trapped, the nearby metal or pair of metals whose spheres gain most s electrons in r²SCAN. Beside an H, those must also match the metals that hold the electrons in our DFT code. If that leaves no O or no metal, the most changed one is added, which is that within 4 Å whose 1s level the defect moves most, up or down. In, Ga and Zn count as bonded to O within 2.65, 2.35 and 2.5 Å, and to H within 2.45, 2.2 and 2.25, and H to O within 1.3. An initial-state shift can have the wrong sign beside a defect: in our first 450 or so defects, r²SCAN's hole added 0.4 to 1.0 eV at a hydroxyl, and took 0.3 to 1.0 eV from a metal with trapped electrons, 0.2 ± 0.1 from a hydride's metal and 0.1 ± 0.2 from an O beside a vacancy. Beside a charged defect that was alone, with no free carriers, the shifts would be roughly 0.2 eV higher for each positive charge and lower for each negative one, which can be 100% of them, and that isn't added. The few drawn atoms leave the zero of the shifts with a hole unsure by about 0.04 eV, or 8% of a shift of 0.5 eV. In five defects' cells, a cutoff of 600 eV or four k-points moved r²SCAN's shifts by at most 0.01 eV, or 2% of their mean size. Between gases, such shifts were within about 5% of those of PySCF with all electrons, though each metal had only two or three gases. No larger cell was tried, and no second code has repeated a film. Against hydroxyls' measured O 1s shifts in eight crystalline hydroxides and oxyhydroxides, r²SCAN's were 14% (0.16 eV) off on average, mostly too small, which passes our bar of 25%. LAK's and HSE06's were 12% off. In amorphous InGaZnO₄, ZnGa₂O₄ and ZnAl₂O₄, seven separations of O 1s from a metal's line, less the same in that metal's own oxide, were 92% (0.23 eV) off in r²SCAN, which misses that bar, though the sources themselves scatter by 0.1 to 0.3 eV. The shifts of metal–metal bonds in GaSe and InSe had the right sign and were 33% too small, but are too few for a test. No shift at a vacancy or a hydride was checked."], "members": [{"member": "cell 1, site 102", "note": "Its form lies over another that a wider search found at its site.", "r²SCAN": 0.15}, {"note": "Its form lies over another that a wider search found at its site.", "r²SCAN": 0.3}, {"member": "cell 1, site 108", "r²SCAN": 0.23}, {"member": "cell 1, site 127", "note": "Its form leaves a lasting rearrangement of the film. Its form lies over another that a wider search found at its site.", "r²SCAN": 0.2}, {"member": "cell 1, site 95", "note": "Its form leaves a lasting rearrangement of the film."}, {"member": "cell 2, site 128"}, {"member": "cell 2, site 156"}, {"member": "cell 2, site 166", "note": "Its form leaves a lasting rearrangement of the film."}, {"member": "cell 2, site 93", "note": "Its form lies over another that a wider search found at its site."}, {"member": "cell 3, site 109", "note": "Its form leaves a lasting rearrangement of the film.", "r²SCAN": 0.28}, {"member": "cell 3, site 115", "note": "Its form leaves a lasting rearrangement of the film.", "r²SCAN": 0.02}, {"member": "cell 3, site 147", "note": "Its form leaves a lasting rearrangement of the film."}, {"member": "cell 3, site 156"}, {"member": "cell 4, site 144", "note": "Its form lies over another that a wider search found at its site."}, {"member": "cell 4, site 160", "note": "Its form leaves a lasting rearrangement of the film.", "r²SCAN": 0.05}, {"member": "cell 4, site 82", "r²SCAN": 0.01}, {"member": "cell 4, site 95", "r²SCAN": 0.31}, {"member": "cell 5, site 141", "note": "Its form leaves a lasting rearrangement of the film.", "r²SCAN": 0.04}, {"member": "cell 5, site 150", "note": "Its form lies over another that a wider search found at its site."}, {"member": "cell 5, site 150, from a later search", "r²SCAN": 0.1}, {"member": "cell 5, site 156", "note": "Its form lies over another that a wider search found at its site."}, {"member": "cell 5, site 156, from a later search", "r²SCAN": 0.04}, {"member": "cell 5, site 96", "r²SCAN": 0.29}, {"member": "cell 6, site 112", "note": "Its form lies over another that a wider search found at its site."}, {"member": "cell 6, site 154", "r²SCAN": 0.07}, {"member": "cell 6, site 158", "note": "Its form leaves a lasting rearrangement of the film. Its form lies over another that a wider search found at its site.", "r²SCAN": 0.07}, {"member": "cell 6, site 77", "note": "Its form lies over another that a wider search found at its site.", "r²SCAN": 0.23}, {"member": "cell 7, site 115", "r²SCAN": 0.09}, {"member": "cell 7, site 121"}, {"member": "cell 7, site 147", "note": "Its form leaves a lasting rearrangement of the film."}, {"member": "cell 7, site 78", "note": "Its form leaves a lasting rearrangement of the film.", "r²SCAN": 0.41}, {"member": "cell 8, site 105", "r²SCAN": 0.36}, {"member": "cell 8, site 113", "note": "Its form leaves a lasting rearrangement of the film.", "r²SCAN": 0.01}, {"member": "cell 8, site 73", "note": "Its form lies over another that a wider search found at its site."}, {"member": "cell 8, site 97", "note": "Its form leaves a lasting rearrangement of the film. Its form relaxes to another structure in HSE06.", "r²SCAN": -0.1}]}, {"quantity": "the change from the perfect film in the number of the cell's O with an initial-state shift of over +0.8 eV at charge +2", "methods_and_checks": ["Plane-wave PAW DFT in VASP 6.6.1, with the potentials In_d, Ga_d_GW, Zn, O and H, at 450 eV, in a periodic amorphous cell of about 72 metal atoms, made self-consistent at the one k-point (¼, ¼, ¼). Each run begins with a rough one in PBEsol, which in a charged cell gives a BRMIX warning, as it starts from neutral atoms. Every run is a single point at a structure that r²SCAN relaxed in our DFT code, in a cell that a learned potential had quenched. A defect's structure is a minimum from a search about one site. It needn't be the lowest there, nor its charge the stable one. The cell has one defect for about 100 O, and a uniform background cancels any charge. Its O are matched to the perfect film's by the least movement, which also names any vacant site, and a distance from the defect is from the nearest of that site and its H. r²SCAN and LAK are meta-GGAs, and HSE06 is a screened hybrid. A shift is a core electron's binding energy, as XPS sees it, less its element's mean in the perfect cell. An initial-state shift has no hole, and is that of the depth of r²SCAN's 1s level, for the metals too. A shift with the hole comes from the cost in total energy of taking an electron from one atom's O 1s, In 3d, Ga 2p or Zn 2p shell and out of the cell, while the valence electrons relax, without spin, and the atoms and the other core electrons are held. That cost less the 1s level's depth is set against its mean over eight O, or two atoms of that metal, drawn at random from the perfect cell, and the difference is added to the initial-state shift. A defect's cell is aligned with the perfect one on the levels of the half of the atoms that lie furthest from the defect. The atoms described are any hydroxyl's O, the nearest metal to any H on metal and, where electrons are trapped, the nearby metal or pair of metals whose spheres gain most s electrons in r²SCAN. Beside an H, those must also match the metals that hold the electrons in our DFT code. If that leaves no O or no metal, the most changed one is added, which is that within 4 Å whose 1s level the defect moves most, up or down. In, Ga and Zn count as bonded to O within 2.65, 2.35 and 2.5 Å, and to H within 2.45, 2.2 and 2.25, and H to O within 1.3. An initial-state shift can have the wrong sign beside a defect: in our first 450 or so defects, r²SCAN's hole added 0.4 to 1.0 eV at a hydroxyl, and took 0.3 to 1.0 eV from a metal with trapped electrons, 0.2 ± 0.1 from a hydride's metal and 0.1 ± 0.2 from an O beside a vacancy. Beside a charged defect that was alone, with no free carriers, the shifts would be roughly 0.2 eV higher for each positive charge and lower for each negative one, which can be 100% of them, and that isn't added. The few drawn atoms leave the zero of the shifts with a hole unsure by about 0.04 eV, or 8% of a shift of 0.5 eV. In five defects' cells, a cutoff of 600 eV or four k-points moved r²SCAN's shifts by at most 0.01 eV, or 2% of their mean size. Between gases, such shifts were within about 5% of those of PySCF with all electrons, though each metal had only two or three gases. No larger cell was tried, and no second code has repeated a film. Against hydroxyls' measured O 1s shifts in eight crystalline hydroxides and oxyhydroxides, r²SCAN's were 14% (0.16 eV) off on average, mostly too small, which passes our bar of 25%. LAK's and HSE06's were 12% off. In amorphous InGaZnO₄, ZnGa₂O₄ and ZnAl₂O₄, seven separations of O 1s from a metal's line, less the same in that metal's own oxide, were 92% (0.23 eV) off in r²SCAN, which misses that bar, though the sources themselves scatter by 0.1 to 0.3 eV. The shifts of metal–metal bonds in GaSe and InSe had the right sign and were 33% too small, but are too few for a test. No shift at a vacancy or a hydride was checked."], "members": [{"member": "cell 1, site 102", "note": "Its form lies over another that a wider search found at its site.", "r²SCAN": 0.0}, {"note": "Its form lies over another that a wider search found at its site.", "r²SCAN": 1.0}, {"member": "cell 1, site 108", "r²SCAN": 0.0}, {"member": "cell 1, site 127", "note": "Its form leaves a lasting rearrangement of the film. Its form lies over another that a wider search found at its site.", "r²SCAN": 1.0}, {"member": "cell 1, site 95", "note": "Its form leaves a lasting rearrangement of the film.", "r²SCAN": 3.0}, {"member": "cell 2, site 128", "r²SCAN": 3.0}, {"member": "cell 2, site 156", "r²SCAN": 0.0}, {"member": "cell 2, site 166", "note": "Its form leaves a lasting rearrangement of the film.", "r²SCAN": 0.0}, {"member": "cell 2, site 93", "note": "Its form lies over another that a wider search found at its site.", "r²SCAN": 1.0}, {"member": "cell 3, site 109", "note": "Its form leaves a lasting rearrangement of the film.", "r²SCAN": 0.0}, {"member": "cell 3, site 115", "note": "Its form leaves a lasting rearrangement of the film.", "r²SCAN": 1.0}, {"member": "cell 3, site 147", "note": "Its form leaves a lasting rearrangement of the film.", "r²SCAN": 0.0}, {"member": "cell 3, site 156", "r²SCAN": -1.0}, {"member": "cell 4, site 144", "note": "Its form lies over another that a wider search found at its site.", "r²SCAN": 1.0}, {"member": "cell 4, site 160", "note": "Its form leaves a lasting rearrangement of the film.", "r²SCAN": 0.0}, {"member": "cell 4, site 82", "r²SCAN": 0.0}, {"member": "cell 4, site 95", "r²SCAN": 1.0}, {"member": "cell 5, site 141", "note": "Its form leaves a lasting rearrangement of the film.", "r²SCAN": 0.0}, {"member": "cell 5, site 150", "note": "Its form lies over another that a wider search found at its site.", "r²SCAN": 1.0}, {"member": "cell 5, site 150, from a later search", "r²SCAN": 0.0}, {"member": "cell 5, site 156", "note": "Its form lies over another that a wider search found at its site.", "r²SCAN": 0.0}, {"member": "cell 5, site 156, from a later search", "r²SCAN": 0.0}, {"member": "cell 5, site 96", "r²SCAN": 0.0}, {"member": "cell 6, site 112", "note": "Its form lies over another that a wider search found at its site.", "r²SCAN": 0.0}, {"member": "cell 6, site 154", "r²SCAN": 1.0}, {"member": "cell 6, site 158", "note": "Its form leaves a lasting rearrangement of the film. Its form lies over another that a wider search found at its site.", "r²SCAN": 3.0}, {"member": "cell 6, site 77", "note": "Its form lies over another that a wider search found at its site.", "r²SCAN": 1.0}, {"member": "cell 7, site 115", "r²SCAN": 0.0}, {"member": "cell 7, site 121", "r²SCAN": 0.0}, {"member": "cell 7, site 147", "note": "Its form leaves a lasting rearrangement of the film.", "r²SCAN": 0.0}, {"member": "cell 7, site 78", "note": "Its form leaves a lasting rearrangement of the film.", "r²SCAN": 1.0}, {"member": "cell 8, site 105", "r²SCAN": 0.0}, {"member": "cell 8, site 113", "note": "Its form leaves a lasting rearrangement of the film.", "r²SCAN": -1.0}, {"member": "cell 8, site 73", "note": "Its form lies over another that a wider search found at its site.", "r²SCAN": 1.0}, {"member": "cell 8, site 97", "note": "Its form leaves a lasting rearrangement of the film. Its form relaxes to another structure in HSE06.", "r²SCAN": -1.0}]}, {"quantity": "the In 3d shift of a metal with a share of the trapped electrons at charge 0, with the hole, in eV", "methods_and_checks": ["Plane-wave PAW DFT in VASP 6.6.1, with the potentials In_d, Ga_d_GW, Zn, O and H, at 450 eV, in a periodic amorphous cell of about 72 metal atoms, made self-consistent at the one k-point (¼, ¼, ¼). Each run begins with a rough one in PBEsol, which in a charged cell gives a BRMIX warning, as it starts from neutral atoms. Every run is a single point at a structure that r²SCAN relaxed in our DFT code, in a cell that a learned potential had quenched. A defect's structure is a minimum from a search about one site. It needn't be the lowest there, nor its charge the stable one. The cell has one defect for about 100 O, and a uniform background cancels any charge. Its O are matched to the perfect film's by the least movement, which also names any vacant site, and a distance from the defect is from the nearest of that site and its H. r²SCAN and LAK are meta-GGAs, and HSE06 is a screened hybrid. A shift is a core electron's binding energy, as XPS sees it, less its element's mean in the perfect cell. An initial-state shift has no hole, and is that of the depth of r²SCAN's 1s level, for the metals too. A shift with the hole comes from the cost in total energy of taking an electron from one atom's O 1s, In 3d, Ga 2p or Zn 2p shell and out of the cell, while the valence electrons relax, without spin, and the atoms and the other core electrons are held. That cost less the 1s level's depth is set against its mean over eight O, or two atoms of that metal, drawn at random from the perfect cell, and the difference is added to the initial-state shift. A defect's cell is aligned with the perfect one on the levels of the half of the atoms that lie furthest from the defect. The atoms described are any hydroxyl's O, the nearest metal to any H on metal and, where electrons are trapped, the nearby metal or pair of metals whose spheres gain most s electrons in r²SCAN. Beside an H, those must also match the metals that hold the electrons in our DFT code. If that leaves no O or no metal, the most changed one is added, which is that within 4 Å whose 1s level the defect moves most, up or down. In, Ga and Zn count as bonded to O within 2.65, 2.35 and 2.5 Å, and to H within 2.45, 2.2 and 2.25, and H to O within 1.3. An initial-state shift can have the wrong sign beside a defect: in our first 450 or so defects, r²SCAN's hole added 0.4 to 1.0 eV at a hydroxyl, and took 0.3 to 1.0 eV from a metal with trapped electrons, 0.2 ± 0.1 from a hydride's metal and 0.1 ± 0.2 from an O beside a vacancy. Beside a charged defect that was alone, with no free carriers, the shifts would be roughly 0.2 eV higher for each positive charge and lower for each negative one, which can be 100% of them, and that isn't added. The few drawn atoms leave the zero of the shifts with a hole unsure by about 0.04 eV, or 8% of a shift of 0.5 eV. In five defects' cells, a cutoff of 600 eV or four k-points moved r²SCAN's shifts by at most 0.01 eV, or 2% of their mean size. Between gases, such shifts were within about 5% of those of PySCF with all electrons, though each metal had only two or three gases. No larger cell was tried, and no second code has repeated a film. Against hydroxyls' measured O 1s shifts in eight crystalline hydroxides and oxyhydroxides, r²SCAN's were 14% (0.16 eV) off on average, mostly too small, which passes our bar of 25%. LAK's and HSE06's were 12% off. In amorphous InGaZnO₄, ZnGa₂O₄ and ZnAl₂O₄, seven separations of O 1s from a metal's line, less the same in that metal's own oxide, were 92% (0.23 eV) off in r²SCAN, which misses that bar, though the sources themselves scatter by 0.1 to 0.3 eV. The shifts of metal–metal bonds in GaSe and InSe had the right sign and were 33% too small, but are too few for a test. No shift at a vacancy or a hydride was checked."], "members": [{"note": "Its form is shallow in r²SCAN, and may ionise in a larger cell."}, {"note": "Its form is shallow in r²SCAN, and may ionise in a larger cell."}, {"member": "cell 1, site 108, In 45 (3 O)", "r²SCAN": -0.11, "HSE06": -0.11}, {"member": "cell 1, site 95, In 25 (3 O)"}, {"member": "cell 1, site 95, In 41 (5 O)", "r²SCAN": 0.02, "LAK": 0.02, "HSE06": 0.02}, {"member": "cell 2, site 128, In 22 (4 O)", "r²SCAN": -0.04, "LAK": -0.02, "HSE06": -0.07}, {"member": "cell 2, site 166, In 11 (4 O)", "note": "Its form is shallow in r²SCAN, and may ionise in a larger cell.", "r²SCAN": -0.94, "LAK": -1.04, "HSE06": -1.11}, {"note": "Its form leaves a lasting rearrangement of the film."}, {"r²SCAN": -0.55, "LAK": -0.57}, {"note": "Its form is shallow in r²SCAN, and may ionise in a larger cell."}, {"note": "Its form is shallow in r²SCAN, and may ionise in a larger cell.", "r²SCAN": -0.2, "LAK": -0.23}, {"member": "cell 3, site 156, In 44 (4 O)", "note": "Its form is shallow in r²SCAN, and may ionise in a larger cell.", "r²SCAN": -0.71, "LAK": -0.71, "HSE06": -0.78}, {"note": "Its form leaves a lasting rearrangement of the film.", "r²SCAN": -0.06, "LAK": -0.06, "HSE06": -0.09}, {"member": "cell 4, site 95, In 26 (3 O)"}, {"member": "cell 5, site 150, In 46 (3 O)", "note": "Its form relaxes to another structure in HSE06.", "r²SCAN": -0.01, "LAK": -0.02, "HSE06": -0.06}, {"member": "cell 5, site 150, In 6 (4 O)", "note": "Its form relaxes to another structure in HSE06.", "r²SCAN": -0.11}, {"member": "cell 5, site 156, In 31 (4 O)", "r²SCAN": -0.09, "LAK": -0.11}, {"member": "cell 5, site 156, In 41 (3 O)", "r²SCAN": 0.15, "LAK": 0.11}, {"r²SCAN": -0.03, "LAK": -0.07, "HSE06": -0.05}, {"LAK": -0.23}, {"member": "cell 6, site 154, In 2 (4 O)", "note": "Its form is shallow in r²SCAN, and may ionise in a larger cell."}, {"member": "cell 6, site 154, In 32 (5 O)", "note": "Its form is shallow in r²SCAN, and may ionise in a larger cell.", "r²SCAN": -0.61, "LAK": -0.68, "HSE06": -0.71}, {"member": "cell 6, site 158, In 11 (4 O)", "HSE06": -0.57}, {"member": "cell 6, site 158, In 3 (4 O)", "r²SCAN": 0.0, "LAK": -0.03, "HSE06": -0.05}, {"member": "cell 6, site 77, In 41 (4 O)", "note": "Its form leaves a lasting rearrangement of the film.", "r²SCAN": -0.2, "LAK": -0.22}, {"member": "cell 7, site 121, In 33 (4 O)", "note": "Its form leaves a lasting rearrangement of the film.", "r²SCAN": -0.47}, {"member": "cell 7, site 121, In 34 (4 O)", "note": "Its form leaves a lasting rearrangement of the film.", "r²SCAN": -0.28, "HSE06": -0.3}, {"note": "Its form is shallow in r²SCAN, and may ionise in a larger cell.", "r²SCAN": -0.53, "LAK": -0.57}, {"member": "cell 8, site 105, In 10 (4 O)", "note": "Its form is shallow in r²SCAN, and may ionise in a larger cell. Its form leaves a lasting rearrangement of the film.", "r²SCAN": -0.7, "LAK": -0.78, "HSE06": -0.89}, {"note": "Its form is shallow in r²SCAN, and may ionise in a larger cell.", "r²SCAN": -0.47, "HSE06": -0.57}, {"member": "cell 8, site 73, In 28 (3 O)", "note": "Its form leaves a lasting rearrangement of the film.", "r²SCAN": -0.03, "LAK": -0.05, "HSE06": -0.07}, {"member": "cell 8, site 97, In 25 (5 O)", "note": "Its form is shallow in r²SCAN, and may ionise in a larger cell. Its form leaves a lasting rearrangement of the film. Its form relaxes to another structure in HSE06.", "r²SCAN": -0.56, "LAK": -0.62, "HSE06": -0.68}, {"member": "cell 8, site 97, In 32 (4 O)", "note": "Its form is shallow in r²SCAN, and may ionise in a larger cell. Its form leaves a lasting rearrangement of the film. Its form relaxes to another structure in HSE06.", "r²SCAN": -0.78, "LAK": -0.85, "HSE06": -0.9}]}, {"quantity": "the In 3d shift of the most changed metal within 4 Å at charge +2, with the hole, in eV", "methods_and_checks": ["Plane-wave PAW DFT in VASP 6.6.1, with the potentials In_d, Ga_d_GW, Zn, O and H, at 450 eV, in a periodic amorphous cell of about 72 metal atoms, made self-consistent at the one k-point (¼, ¼, ¼). Each run begins with a rough one in PBEsol, which in a charged cell gives a BRMIX warning, as it starts from neutral atoms. Every run is a single point at a structure that r²SCAN relaxed in our DFT code, in a cell that a learned potential had quenched. A defect's structure is a minimum from a search about one site. It needn't be the lowest there, nor its charge the stable one. The cell has one defect for about 100 O, and a uniform background cancels any charge. Its O are matched to the perfect film's by the least movement, which also names any vacant site, and a distance from the defect is from the nearest of that site and its H. r²SCAN and LAK are meta-GGAs, and HSE06 is a screened hybrid. A shift is a core electron's binding energy, as XPS sees it, less its element's mean in the perfect cell. An initial-state shift has no hole, and is that of the depth of r²SCAN's 1s level, for the metals too. A shift with the hole comes from the cost in total energy of taking an electron from one atom's O 1s, In 3d, Ga 2p or Zn 2p shell and out of the cell, while the valence electrons relax, without spin, and the atoms and the other core electrons are held. That cost less the 1s level's depth is set against its mean over eight O, or two atoms of that metal, drawn at random from the perfect cell, and the difference is added to the initial-state shift. A defect's cell is aligned with the perfect one on the levels of the half of the atoms that lie furthest from the defect. The atoms described are any hydroxyl's O, the nearest metal to any H on metal and, where electrons are trapped, the nearby metal or pair of metals whose spheres gain most s electrons in r²SCAN. Beside an H, those must also match the metals that hold the electrons in our DFT code. If that leaves no O or no metal, the most changed one is added, which is that within 4 Å whose 1s level the defect moves most, up or down. In, Ga and Zn count as bonded to O within 2.65, 2.35 and 2.5 Å, and to H within 2.45, 2.2 and 2.25, and H to O within 1.3. An initial-state shift can have the wrong sign beside a defect: in our first 450 or so defects, r²SCAN's hole added 0.4 to 1.0 eV at a hydroxyl, and took 0.3 to 1.0 eV from a metal with trapped electrons, 0.2 ± 0.1 from a hydride's metal and 0.1 ± 0.2 from an O beside a vacancy. Beside a charged defect that was alone, with no free carriers, the shifts would be roughly 0.2 eV higher for each positive charge and lower for each negative one, which can be 100% of them, and that isn't added. The few drawn atoms leave the zero of the shifts with a hole unsure by about 0.04 eV, or 8% of a shift of 0.5 eV. In five defects' cells, a cutoff of 600 eV or four k-points moved r²SCAN's shifts by at most 0.01 eV, or 2% of their mean size. Between gases, such shifts were within about 5% of those of PySCF with all electrons, though each metal had only two or three gases. No larger cell was tried, and no second code has repeated a film. Against hydroxyls' measured O 1s shifts in eight crystalline hydroxides and oxyhydroxides, r²SCAN's were 14% (0.16 eV) off on average, mostly too small, which passes our bar of 25%. LAK's and HSE06's were 12% off. In amorphous InGaZnO₄, ZnGa₂O₄ and ZnAl₂O₄, seven separations of O 1s from a metal's line, less the same in that metal's own oxide, were 92% (0.23 eV) off in r²SCAN, which misses that bar, though the sources themselves scatter by 0.1 to 0.3 eV. The shifts of metal–metal bonds in GaSe and InSe had the right sign and were 33% too small, but are too few for a test. No shift at a vacancy or a hydride was checked."], "members": [{"note": "Its form lies over another that a wider search found at its site.", "r²SCAN": 0.41, "HSE06": 0.53}, {"note": "Its form lies over another that a wider search found at its site.", "r²SCAN": 0.23, "LAK": 0.22, "HSE06": 0.28}, {"member": "cell 1, site 95, In 18 (5 O)", "note": "Its form leaves a lasting rearrangement of the film."}, {"member": "cell 2, site 128, In 20 (4 O)", "r²SCAN": 0.4, "LAK": 0.39}, {"member": "cell 2, site 166, In 12 (6 O)", "note": "Its form leaves a lasting rearrangement of the film.", "r²SCAN": 0.4}, {"member": "cell 2, site 93, In 0 (5 O)", "note": "Its form lies over another that a wider search found at its site.", "r²SCAN": 0.15, "LAK": 0.15}, {"note": "Its form leaves a lasting rearrangement of the film.", "LAK": 0.23}, {"note": "Its form leaves a lasting rearrangement of the film.", "r²SCAN": 0.1}, {"member": "cell 3, site 156, In 3 (4 O)", "r²SCAN": 0.0, "LAK": -0.03, "HSE06": 0.08}, {"note": "Its form leaves a lasting rearrangement of the film.", "HSE06": -0.1}, {"member": "cell 4, site 82, In 18 (6 O)", "HSE06": -0.11}, {"member": "cell 4, site 95, In 26 (5 O)", "r²SCAN": 0.08, "LAK": 0.08}, {"member": "cell 5, site 141, In 45 (5 O)", "note": "Its form leaves a lasting rearrangement of the film.", "r²SCAN": 0.45, "LAK": 0.47, "HSE06": 0.45}, {"member": "cell 5, site 150, In 0 (5 O)", "note": "Its form lies over another that a wider search found at its site.", "r²SCAN": 0.72, "LAK": 0.76}, {"member": "cell 5, site 150, from a later search, In 29 (6 O)"}, {"member": "cell 5, site 156, from a later search, In 0 (5 O)"}, {"member": "cell 5, site 96, In 32 (4 O)", "r²SCAN": 0.68, "LAK": 0.67, "HSE06": 0.72}, {"member": "cell 6, site 154, In 32 (5 O)", "r²SCAN": 0.11, "LAK": 0.11}, {"member": "cell 6, site 77, In 13 (4 O)", "note": "Its form lies over another that a wider search found at its site.", "HSE06": 0.5}, {"note": "Its form leaves a lasting rearrangement of the film.", "r²SCAN": 0.07, "LAK": 0.05}, {"member": "cell 7, site 78, In 7 (5 O)", "note": "Its form leaves a lasting rearrangement of the film.", "HSE06": 0.39}, {"member": "cell 8, site 105, In 10 (5 O)", "r²SCAN": -0.07, "LAK": -0.11, "HSE06": -0.08}, {"member": "cell 8, site 97, In 32 (5 O)", "note": "Its form leaves a lasting rearrangement of the film. Its form relaxes to another structure in HSE06."}]}, {"quantity": "the O 1s shift of the most changed O within 4 Å at charge 0, with the hole, in eV", "methods_and_checks": ["Plane-wave PAW DFT in VASP 6.6.1, with the potentials In_d, Ga_d_GW, Zn, O and H, at 450 eV, in a periodic amorphous cell of about 72 metal atoms, made self-consistent at the one k-point (¼, ¼, ¼). Each run begins with a rough one in PBEsol, which in a charged cell gives a BRMIX warning, as it starts from neutral atoms. Every run is a single point at a structure that r²SCAN relaxed in our DFT code, in a cell that a learned potential had quenched. A defect's structure is a minimum from a search about one site. It needn't be the lowest there, nor its charge the stable one. The cell has one defect for about 100 O, and a uniform background cancels any charge. Its O are matched to the perfect film's by the least movement, which also names any vacant site, and a distance from the defect is from the nearest of that site and its H. r²SCAN and LAK are meta-GGAs, and HSE06 is a screened hybrid. A shift is a core electron's binding energy, as XPS sees it, less its element's mean in the perfect cell. An initial-state shift has no hole, and is that of the depth of r²SCAN's 1s level, for the metals too. A shift with the hole comes from the cost in total energy of taking an electron from one atom's O 1s, In 3d, Ga 2p or Zn 2p shell and out of the cell, while the valence electrons relax, without spin, and the atoms and the other core electrons are held. That cost less the 1s level's depth is set against its mean over eight O, or two atoms of that metal, drawn at random from the perfect cell, and the difference is added to the initial-state shift. A defect's cell is aligned with the perfect one on the levels of the half of the atoms that lie furthest from the defect. The atoms described are any hydroxyl's O, the nearest metal to any H on metal and, where electrons are trapped, the nearby metal or pair of metals whose spheres gain most s electrons in r²SCAN. Beside an H, those must also match the metals that hold the electrons in our DFT code. If that leaves no O or no metal, the most changed one is added, which is that within 4 Å whose 1s level the defect moves most, up or down. In, Ga and Zn count as bonded to O within 2.65, 2.35 and 2.5 Å, and to H within 2.45, 2.2 and 2.25, and H to O within 1.3. An initial-state shift can have the wrong sign beside a defect: in our first 450 or so defects, r²SCAN's hole added 0.4 to 1.0 eV at a hydroxyl, and took 0.3 to 1.0 eV from a metal with trapped electrons, 0.2 ± 0.1 from a hydride's metal and 0.1 ± 0.2 from an O beside a vacancy. Beside a charged defect that was alone, with no free carriers, the shifts would be roughly 0.2 eV higher for each positive charge and lower for each negative one, which can be 100% of them, and that isn't added. The few drawn atoms leave the zero of the shifts with a hole unsure by about 0.04 eV, or 8% of a shift of 0.5 eV. In five defects' cells, a cutoff of 600 eV or four k-points moved r²SCAN's shifts by at most 0.01 eV, or 2% of their mean size. Between gases, such shifts were within about 5% of those of PySCF with all electrons, though each metal had only two or three gases. No larger cell was tried, and no second code has repeated a film. Against hydroxyls' measured O 1s shifts in eight crystalline hydroxides and oxyhydroxides, r²SCAN's were 14% (0.16 eV) off on average, mostly too small, which passes our bar of 25%. LAK's and HSE06's were 12% off. In amorphous InGaZnO₄, ZnGa₂O₄ and ZnAl₂O₄, seven separations of O 1s from a metal's line, less the same in that metal's own oxide, were 92% (0.23 eV) off in r²SCAN, which misses that bar, though the sources themselves scatter by 0.1 to 0.3 eV. The shifts of metal–metal bonds in GaSe and InSe had the right sign and were 33% too small, but are too few for a test. No shift at a vacancy or a hydride was checked."], "members": [{"note": "Its form is shallow in r²SCAN, and may ionise in a larger cell.", "LAK": -0.2, "HSE06": -0.2}, {"member": "cell 1, site 108, O 93 (In3)", "r²SCAN": -0.11, "LAK": -0.11}, {"member": "cell 1, site 95, O 97 (In4)"}, {"member": "cell 2, site 128, O 151 (In3Zn)", "r²SCAN": 0.4, "HSE06": 0.41}, {"note": "Its form is shallow in r²SCAN, and may ionise in a larger cell.", "r²SCAN": -0.15, "LAK": -0.2, "HSE06": -0.23}, {"note": "Its form leaves a lasting rearrangement of the film.", "r²SCAN": -0.5}, {"r²SCAN": 0.15, "LAK": 0.15}, {"note": "Its form is shallow in r²SCAN, and may ionise in a larger cell.", "r²SCAN": -0.45}, {"member": "cell 3, site 156, O 151 (In3Zn)", "note": "Its form is shallow in r²SCAN, and may ionise in a larger cell.", "r²SCAN": 0.1, "LAK": 0.09, "HSE06": 0.07}, {"note": "Its form leaves a lasting rearrangement of the film.", "r²SCAN": 0.04, "LAK": 0.03, "HSE06": 0.01}, {"member": "cell 4, site 95, O 154 (In3)"}, {"member": "cell 5, site 150, O 138 (In4Zn)", "note": "Its form relaxes to another structure in HSE06.", "r²SCAN": 0.3, "LAK": 0.32}, {"LAK": -0.15}, {"r²SCAN": 0.05, "LAK": 0.01, "HSE06": 0.05}, {"member": "cell 6, site 154, O 122 (In3Zn)", "note": "Its form is shallow in r²SCAN, and may ionise in a larger cell.", "r²SCAN": -0.2, "LAK": -0.23}, {"member": "cell 6, site 158, O 139 (In4)", "r²SCAN": 0.08, "LAK": 0.09, "HSE06": 0.09}, {"member": "cell 6, site 77, O 84 (In2Zn2)", "note": "Its form leaves a lasting rearrangement of the film.", "r²SCAN": -0.03, "LAK": -0.05, "HSE06": -0.07}, {"member": "cell 7, site 121, O 166 (In4)", "note": "Its form leaves a lasting rearrangement of the film."}, {"note": "Its form is shallow in r²SCAN, and may ionise in a larger cell.", "LAK": 0.32}, {"member": "cell 8, site 105, O 142 (In4)", "note": "Its form is shallow in r²SCAN, and may ionise in a larger cell. Its form leaves a lasting rearrangement of the film.", "r²SCAN": 0.05, "LAK": 0.04, "HSE06": 0.04}, {"note": "Its form is shallow in r²SCAN, and may ionise in a larger cell.", "LAK": -0.2, "HSE06": -0.2}, {"member": "cell 8, site 73, O 132 (InZn2)", "note": "Its form leaves a lasting rearrangement of the film."}, {"member": "cell 8, site 97, O 100 (InZn2)", "note": "Its form is shallow in r²SCAN, and may ionise in a larger cell. Its form leaves a lasting rearrangement of the film. Its form relaxes to another structure in HSE06.", "r²SCAN": -0.92, "HSE06": -1.03}]}, {"quantity": "the O 1s shift of the most changed O within 4 Å at charge +2, with the hole, in eV", "methods_and_checks": ["Plane-wave PAW DFT in VASP 6.6.1, with the potentials In_d, Ga_d_GW, Zn, O and H, at 450 eV, in a periodic amorphous cell of about 72 metal atoms, made self-consistent at the one k-point (¼, ¼, ¼). Each run begins with a rough one in PBEsol, which in a charged cell gives a BRMIX warning, as it starts from neutral atoms. Every run is a single point at a structure that r²SCAN relaxed in our DFT code, in a cell that a learned potential had quenched. A defect's structure is a minimum from a search about one site. It needn't be the lowest there, nor its charge the stable one. The cell has one defect for about 100 O, and a uniform background cancels any charge. Its O are matched to the perfect film's by the least movement, which also names any vacant site, and a distance from the defect is from the nearest of that site and its H. r²SCAN and LAK are meta-GGAs, and HSE06 is a screened hybrid. A shift is a core electron's binding energy, as XPS sees it, less its element's mean in the perfect cell. An initial-state shift has no hole, and is that of the depth of r²SCAN's 1s level, for the metals too. A shift with the hole comes from the cost in total energy of taking an electron from one atom's O 1s, In 3d, Ga 2p or Zn 2p shell and out of the cell, while the valence electrons relax, without spin, and the atoms and the other core electrons are held. That cost less the 1s level's depth is set against its mean over eight O, or two atoms of that metal, drawn at random from the perfect cell, and the difference is added to the initial-state shift. A defect's cell is aligned with the perfect one on the levels of the half of the atoms that lie furthest from the defect. The atoms described are any hydroxyl's O, the nearest metal to any H on metal and, where electrons are trapped, the nearby metal or pair of metals whose spheres gain most s electrons in r²SCAN. Beside an H, those must also match the metals that hold the electrons in our DFT code. If that leaves no O or no metal, the most changed one is added, which is that within 4 Å whose 1s level the defect moves most, up or down. In, Ga and Zn count as bonded to O within 2.65, 2.35 and 2.5 Å, and to H within 2.45, 2.2 and 2.25, and H to O within 1.3. An initial-state shift can have the wrong sign beside a defect: in our first 450 or so defects, r²SCAN's hole added 0.4 to 1.0 eV at a hydroxyl, and took 0.3 to 1.0 eV from a metal with trapped electrons, 0.2 ± 0.1 from a hydride's metal and 0.1 ± 0.2 from an O beside a vacancy. Beside a charged defect that was alone, with no free carriers, the shifts would be roughly 0.2 eV higher for each positive charge and lower for each negative one, which can be 100% of them, and that isn't added. The few drawn atoms leave the zero of the shifts with a hole unsure by about 0.04 eV, or 8% of a shift of 0.5 eV. In five defects' cells, a cutoff of 600 eV or four k-points moved r²SCAN's shifts by at most 0.01 eV, or 2% of their mean size. Between gases, such shifts were within about 5% of those of PySCF with all electrons, though each metal had only two or three gases. No larger cell was tried, and no second code has repeated a film. Against hydroxyls' measured O 1s shifts in eight crystalline hydroxides and oxyhydroxides, r²SCAN's were 14% (0.16 eV) off on average, mostly too small, which passes our bar of 25%. LAK's and HSE06's were 12% off. In amorphous InGaZnO₄, ZnGa₂O₄ and ZnAl₂O₄, seven separations of O 1s from a metal's line, less the same in that metal's own oxide, were 92% (0.23 eV) off in r²SCAN, which misses that bar, though the sources themselves scatter by 0.1 to 0.3 eV. The shifts of metal–metal bonds in GaSe and InSe had the right sign and were 33% too small, but are too few for a test. No shift at a vacancy or a hydride was checked."], "members": [{"note": "Its form lies over another that a wider search found at its site.", "r²SCAN": 0.11, "HSE06": 0.11}, {"note": "Its form lies over another that a wider search found at its site.", "LAK": 0.53}, {"member": "cell 1, site 108, O 120 (In2Zn2)"}, {"member": "cell 1, site 127, O 103 (In2Zn)", "note": "Its form leaves a lasting rearrangement of the film. Its form lies over another that a wider search found at its site.", "LAK": 0.15}, {"note": "Its form leaves a lasting rearrangement of the film.", "r²SCAN": 1.03, "LAK": 1.08, "HSE06": 1.12}, {"HSE06": 0.5}, {"member": "cell 2, site 156, O 90 (In3Zn)", "r²SCAN": 0.77, "LAK": 0.79, "HSE06": 0.81}, {"member": "cell 2, site 166, O 116 (In4)", "note": "Its form leaves a lasting rearrangement of the film.", "HSE06": 0.38}, {"note": "Its form lies over another that a wider search found at its site.", "r²SCAN": 0.04, "LAK": 0.05, "HSE06": 0.04}, {"note": "Its form leaves a lasting rearrangement of the film.", "r²SCAN": -0.08, "LAK": -0.05, "HSE06": -0.07}, {"note": "Its form leaves a lasting rearrangement of the film.", "LAK": 0.15, "HSE06": 0.15}, {"note": "Its form leaves a lasting rearrangement of the film.", "r²SCAN": -0.32, "LAK": -0.3}, {"note": "Its form lies over another that a wider search found at its site."}, {"note": "Its form leaves a lasting rearrangement of the film.", "LAK": -0.2, "HSE06": -0.2}, {"member": "cell 4, site 82, O 104 (In4)"}, {"member": "cell 4, site 95, O 108 (In4)", "LAK": 0.78, "HSE06": 0.81}, {"member": "cell 5, site 141, O 119 (In4)", "note": "Its form leaves a lasting rearrangement of the film.", "r²SCAN": 0.68, "LAK": 0.7, "HSE06": 0.73}, {"member": "cell 5, site 150, O 150 (In4)", "note": "Its form lies over another that a wider search found at its site.", "r²SCAN": 0.47, "LAK": 0.53}, {"member": "cell 5, site 150, from a later search, O 88 (In3)", "r²SCAN": 0.23}, {"note": "Its form lies over another that a wider search found at its site.", "r²SCAN": 0.05, "LAK": 0.09, "HSE06": 0.06}, {"member": "cell 5, site 156, from a later search, O 75 (In3Zn)", "r²SCAN": 0.15}, {"LAK": 0.15}, {"note": "Its form lies over another that a wider search found at its site.", "r²SCAN": -0.2}, {"member": "cell 6, site 154, O 164 (In3Zn)", "LAK": 0.36}, {"member": "cell 6, site 158, O 78 (In2Zn)", "note": "Its form leaves a lasting rearrangement of the film. Its form lies over another that a wider search found at its site.", "r²SCAN": -0.23}, {"member": "cell 6, site 77, O 132 (In2Zn)", "note": "Its form lies over another that a wider search found at its site.", "LAK": 0.45}, {"member": "cell 7, site 121, O 84 (In3Zn)"}, {"note": "Its form leaves a lasting rearrangement of the film.", "r²SCAN": 0.39, "LAK": 0.41}, {"member": "cell 7, site 78, O 142 (In3Zn)", "note": "Its form leaves a lasting rearrangement of the film.", "r²SCAN": 0.72, "LAK": 0.71}, {"member": "cell 8, site 105, O 142 (In4)", "HSE06": 0.15}, {"note": "Its form leaves a lasting rearrangement of the film."}, {"member": "cell 8, site 73, O 89 (InZn2)", "note": "Its form lies over another that a wider search found at its site.", "HSE06": 0.15}, {"note": "Its form leaves a lasting rearrangement of the film. Its form relaxes to another structure in HSE06.", "r²SCAN": -0.11, "HSE06": -0.1}]}, {"quantity": "the Zn 2p shift of the most changed metal within 4 Å at charge +2, with the hole, in eV", "methods_and_checks": ["Plane-wave PAW DFT in VASP 6.6.1, with the potentials In_d, Ga_d_GW, Zn, O and H, at 450 eV, in a periodic amorphous cell of about 72 metal atoms, made self-consistent at the one k-point (¼, ¼, ¼). Each run begins with a rough one in PBEsol, which in a charged cell gives a BRMIX warning, as it starts from neutral atoms. Every run is a single point at a structure that r²SCAN relaxed in our DFT code, in a cell that a learned potential had quenched. A defect's structure is a minimum from a search about one site. It needn't be the lowest there, nor its charge the stable one. The cell has one defect for about 100 O, and a uniform background cancels any charge. Its O are matched to the perfect film's by the least movement, which also names any vacant site, and a distance from the defect is from the nearest of that site and its H. r²SCAN and LAK are meta-GGAs, and HSE06 is a screened hybrid. A shift is a core electron's binding energy, as XPS sees it, less its element's mean in the perfect cell. An initial-state shift has no hole, and is that of the depth of r²SCAN's 1s level, for the metals too. A shift with the hole comes from the cost in total energy of taking an electron from one atom's O 1s, In 3d, Ga 2p or Zn 2p shell and out of the cell, while the valence electrons relax, without spin, and the atoms and the other core electrons are held. That cost less the 1s level's depth is set against its mean over eight O, or two atoms of that metal, drawn at random from the perfect cell, and the difference is added to the initial-state shift. A defect's cell is aligned with the perfect one on the levels of the half of the atoms that lie furthest from the defect. The atoms described are any hydroxyl's O, the nearest metal to any H on metal and, where electrons are trapped, the nearby metal or pair of metals whose spheres gain most s electrons in r²SCAN. Beside an H, those must also match the metals that hold the electrons in our DFT code. If that leaves no O or no metal, the most changed one is added, which is that within 4 Å whose 1s level the defect moves most, up or down. In, Ga and Zn count as bonded to O within 2.65, 2.35 and 2.5 Å, and to H within 2.45, 2.2 and 2.25, and H to O within 1.3. An initial-state shift can have the wrong sign beside a defect: in our first 450 or so defects, r²SCAN's hole added 0.4 to 1.0 eV at a hydroxyl, and took 0.3 to 1.0 eV from a metal with trapped electrons, 0.2 ± 0.1 from a hydride's metal and 0.1 ± 0.2 from an O beside a vacancy. Beside a charged defect that was alone, with no free carriers, the shifts would be roughly 0.2 eV higher for each positive charge and lower for each negative one, which can be 100% of them, and that isn't added. The few drawn atoms leave the zero of the shifts with a hole unsure by about 0.04 eV, or 8% of a shift of 0.5 eV. In five defects' cells, a cutoff of 600 eV or four k-points moved r²SCAN's shifts by at most 0.01 eV, or 2% of their mean size. Between gases, such shifts were within about 5% of those of PySCF with all electrons, though each metal had only two or three gases. No larger cell was tried, and no second code has repeated a film. Against hydroxyls' measured O 1s shifts in eight crystalline hydroxides and oxyhydroxides, r²SCAN's were 14% (0.16 eV) off on average, mostly too small, which passes our bar of 25%. LAK's and HSE06's were 12% off. In amorphous InGaZnO₄, ZnGa₂O₄ and ZnAl₂O₄, seven separations of O 1s from a metal's line, less the same in that metal's own oxide, were 92% (0.23 eV) off in r²SCAN, which misses that bar, though the sources themselves scatter by 0.1 to 0.3 eV. The shifts of metal–metal bonds in GaSe and InSe had the right sign and were 33% too small, but are too few for a test. No shift at a vacancy or a hydride was checked."], "members": [{"member": "cell 1, site 108, Zn 65 (3 O)", "r²SCAN": 0.72, "LAK": 0.72}, {"member": "cell 1, site 127, Zn 68 (4 O)", "note": "Its form leaves a lasting rearrangement of the film. Its form lies over another that a wider search found at its site.", "r²SCAN": -0.2, "LAK": -0.23}, {"member": "cell 2, site 156, Zn 66 (4 O)"}, {"note": "Its form leaves a lasting rearrangement of the film.", "r²SCAN": 0.1, "LAK": 0.11, "HSE06": 0.09}, {"note": "Its form lies over another that a wider search found at its site."}, {"member": "cell 5, site 156, Zn 70 (4 O)", "note": "Its form lies over another that a wider search found at its site.", "r²SCAN": 0.09, "LAK": 0.06, "HSE06": 0.11}, {"note": "Its form lies over another that a wider search found at its site."}, {"member": "cell 6, site 158, Zn 54 (4 O)", "note": "Its form leaves a lasting rearrangement of the film. Its form lies over another that a wider search found at its site.", "r²SCAN": 0.08, "LAK": 0.06, "HSE06": 0.09}, {"member": "cell 7, site 121, Zn 65 (3 O)", "r²SCAN": 0.71, "LAK": 0.73}, {"note": "Its form leaves a lasting rearrangement of the film.", "LAK": 0.6, "HSE06": 0.6}, {"member": "cell 8, site 73, Zn 64 (3 O)", "note": "Its form lies over another that a wider search found at its site.", "LAK": 0.47}]}, {"quantity": "the Zn 2p shift of a metal with a share of the trapped electrons at charge 0, with the hole, in eV", "methods_and_checks": ["Plane-wave PAW DFT in VASP 6.6.1, with the potentials In_d, Ga_d_GW, Zn, O and H, at 450 eV, in a periodic amorphous cell of about 72 metal atoms, made self-consistent at the one k-point (¼, ¼, ¼). Each run begins with a rough one in PBEsol, which in a charged cell gives a BRMIX warning, as it starts from neutral atoms. Every run is a single point at a structure that r²SCAN relaxed in our DFT code, in a cell that a learned potential had quenched. A defect's structure is a minimum from a search about one site. It needn't be the lowest there, nor its charge the stable one. The cell has one defect for about 100 O, and a uniform background cancels any charge. Its O are matched to the perfect film's by the least movement, which also names any vacant site, and a distance from the defect is from the nearest of that site and its H. r²SCAN and LAK are meta-GGAs, and HSE06 is a screened hybrid. A shift is a core electron's binding energy, as XPS sees it, less its element's mean in the perfect cell. An initial-state shift has no hole, and is that of the depth of r²SCAN's 1s level, for the metals too. A shift with the hole comes from the cost in total energy of taking an electron from one atom's O 1s, In 3d, Ga 2p or Zn 2p shell and out of the cell, while the valence electrons relax, without spin, and the atoms and the other core electrons are held. That cost less the 1s level's depth is set against its mean over eight O, or two atoms of that metal, drawn at random from the perfect cell, and the difference is added to the initial-state shift. A defect's cell is aligned with the perfect one on the levels of the half of the atoms that lie furthest from the defect. The atoms described are any hydroxyl's O, the nearest metal to any H on metal and, where electrons are trapped, the nearby metal or pair of metals whose spheres gain most s electrons in r²SCAN. Beside an H, those must also match the metals that hold the electrons in our DFT code. If that leaves no O or no metal, the most changed one is added, which is that within 4 Å whose 1s level the defect moves most, up or down. In, Ga and Zn count as bonded to O within 2.65, 2.35 and 2.5 Å, and to H within 2.45, 2.2 and 2.25, and H to O within 1.3. An initial-state shift can have the wrong sign beside a defect: in our first 450 or so defects, r²SCAN's hole added 0.4 to 1.0 eV at a hydroxyl, and took 0.3 to 1.0 eV from a metal with trapped electrons, 0.2 ± 0.1 from a hydride's metal and 0.1 ± 0.2 from an O beside a vacancy. Beside a charged defect that was alone, with no free carriers, the shifts would be roughly 0.2 eV higher for each positive charge and lower for each negative one, which can be 100% of them, and that isn't added. The few drawn atoms leave the zero of the shifts with a hole unsure by about 0.04 eV, or 8% of a shift of 0.5 eV. In five defects' cells, a cutoff of 600 eV or four k-points moved r²SCAN's shifts by at most 0.01 eV, or 2% of their mean size. Between gases, such shifts were within about 5% of those of PySCF with all electrons, though each metal had only two or three gases. No larger cell was tried, and no second code has repeated a film. Against hydroxyls' measured O 1s shifts in eight crystalline hydroxides and oxyhydroxides, r²SCAN's were 14% (0.16 eV) off on average, mostly too small, which passes our bar of 25%. LAK's and HSE06's were 12% off. In amorphous InGaZnO₄, ZnGa₂O₄ and ZnAl₂O₄, seven separations of O 1s from a metal's line, less the same in that metal's own oxide, were 92% (0.23 eV) off in r²SCAN, which misses that bar, though the sources themselves scatter by 0.1 to 0.3 eV. The shifts of metal–metal bonds in GaSe and InSe had the right sign and were 33% too small, but are too few for a test. No shift at a vacancy or a hydride was checked."], "members": [{"member": "cell 2, site 166, Zn 65 (3 O)", "note": "Its form is shallow in r²SCAN, and may ionise in a larger cell.", "r²SCAN": -0.05, "LAK": -0.1}, {"LAK": 0.07, "HSE06": 0.05}, {"member": "cell 6, site 77, Zn 71 (3 O)", "note": "Its form leaves a lasting rearrangement of the film.", "r²SCAN": 0.3}]}]}